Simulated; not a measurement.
{"formula": "K3Cu3P2", "space_group": "R-3m", "property": "lattice thermal conductivity", "of": {"temperature_K": 300}, "method": {"name": "the phonons' Boltzmann equation with three-phonon, four-phonon and isotope scattering, and wave-like tunnelling between branches, on forces from r²SCAN", "program": "The DFT code, phono3py 4.13 and FourPhonon 1.3, with our own scripts for the force constants", "known_error": "In our test of r²SCAN near 300 K on 44 crystals that are bonded in three dimensions, it lay typically 13% above single crystals' measured values and 50% above polycrystals', and one in ten was off by a factor of 2."}, "notes": ["The conductivity is a mean over directions, for the perfect lattice as it is at 0 K, whether or not that survives to this temperature.", "The force constants were fitted to the forces in 108 randomly displaced supercells, with Born charges found by perturbation theory with r²SCAN.", "The strongest bonds set the cubic forces' share, which says little of a loosely held atom.", "The carriers' medians are weighted by the heat that each mode carries, and that of the free path needn't be the product of the other two. These medians follow whichever modes still carry the heat, so more scattering can raise them.", "Branches are counted from the lowest at each wavevector.", "The phonons' mesh has 1,521 wavevectors, and a listed mode's share of the heat is that of all its equivalent wavevectors together. The modes nearest Γ also stand for the longer waves that the mesh misses, so their shares, and those of the lowest frequencies, depend on the mesh. The four-phonon rates are sampled at random, so the lifetime and share of a mode that is scattered mostly that way can be far off.", "Tunnelling between branches is in the conductivity, and is left out of the shares of the heat and of the medians.", "An element's sites are numbered in the order in which the structure lists them.", "Wavevectors q are in the reciprocal axes of the conventional cell.", "The remaining notes are on the crystal's structure and ground state.", "The gap in r²SCAN is typically 20 to 30% too narrow, by our tests."], "values": {"conductivity_W_per_m_K": 1.2, "conductivity_by_axis_W_per_m_K": {"a": 1.2, "b": 1.2, "c": 1.1}, "isotopically_pure_conductivity_W_per_m_K": 1.2, "conductivity_in_100_nm_grains_W_per_m_K": 1.0, "conductivity_by_axis_within_one_100_nm_grain_W_per_m_K": {"a": 1.1, "b": 1.1, "c": 0.87}, "frequency_below_which_heat_is_carried_in_100_nm_grains_cm-1": {"50%": 44, "90%": 119}, "percent_of_heat_by_the_lowest_three_branches_in_100_nm_grains": 72, "lattice_thermal_diffusivity_mm2_per_s": 0.7, "isochoric_heat_capacity_MJ_per_m3_K": 1.69, "heat_carriers": {"median_free_path_nm": 11, "median_speed_km_per_s": 2.3, "median_lifetime_ps": 4.5, "percent_of_heat_capacity_that_carries_half_the_heat": 1.1}, "frequency_below_which_heat_is_carried_cm-1": {"50%": 40, "90%": 113}, "percent_of_heat_by_frequency_cm-1": {"0 to 20": 11, "20 to 40": 40, "40 to 60": 22, "60 to 80": 9, "80 to 100": 3, "100 to 120": 7, "120 to 140": 2, "140 to 160": 1, "over 160": 5}, "percent_of_heat_by_branch": {"1": 23, "2": 28, "3": 26, "4": 2, "5": 3, "6": 1, "7 to 24": 17}, "modes_that_carry_the_most_heat": [{"branch": 3, "at": "q = (1/13, 0, 0)", "equivalent_wavevectors": 6, "frequency_cm-1": 21, "speed_km_per_s": 4.2, "lifetime_ps": 21, "percent_of_heat": 5.5}, {"branch": 2, "at": "q = (1/13, 0, 0)", "equivalent_wavevectors": 6, "frequency_cm-1": 12, "speed_km_per_s": 2.7, "lifetime_ps": 35, "percent_of_heat": 3.8}, {"branch": 3, "at": "q = (0, 1/13, 1/3)", "equivalent_wavevectors": 6, "frequency_cm-1": 33, "speed_km_per_s": 4.0, "lifetime_ps": 11, "percent_of_heat": 2.5}, {"branch": 1, "at": "q = (1/13, 0, 0)", "equivalent_wavevectors": 6, "frequency_cm-1": 11, "speed_km_per_s": 2.5, "lifetime_ps": 23, "percent_of_heat": 2.2}, {"branch": 3, "at": "q = (1/13, 1/13, 1/3)", "equivalent_wavevectors": 12, "frequency_cm-1": 42, "speed_km_per_s": 3.6, "lifetime_ps": 7.5, "percent_of_heat": 2.2}, {"branch": 2, "at": "q = (1/13, 0, 1/3)", "equivalent_wavevectors": 6, "frequency_cm-1": 22, "speed_km_per_s": 2.7, "lifetime_ps": 19, "percent_of_heat": 2.0}, {"branch": 3, "at": "q = (1/13, 0, 1/3)", "equivalent_wavevectors": 6, "frequency_cm-1": 28, "speed_km_per_s": 3.7, "lifetime_ps": 10, "percent_of_heat": 1.9}, {"branch": 1, "at": "q = (1/13, 1/13, 1/3)", "equivalent_wavevectors": 12, "frequency_cm-1": 21, "speed_km_per_s": 2.8, "lifetime_ps": 8.3, "percent_of_heat": 1.5}], "heat_capacity_weighted_anharmonic_linewidth_percent_of_frequency": 3.7, "that_linewidth_without_four_phonon_scattering_percent": 2.0, "cubic_forces_at_classical_thermal_displacements_percent_of_harmonic": 25, "four_phonon_percent_of_heat_carrying_phonons_scattering": 26, "tunnelling_percent_of_conductivity": 15}, "structure": {"cell": {"a": 5.674, "c": 19.913}, "sites": [["K", "3a", 0, 0, 0], ["K", "6c", 0, 0, 0.4084], ["Cu", "9d", 0.5, 0, 0.5], ["P", "6c", 0, 0, 0.243]], "relaxed_in": "r²SCAN", "starting_structure": "a measured one from the Crystallography Open Database"}, "ground_state": {"method": "r²SCAN", "program": "dft", "energy_above_hull_meV_per_atom": 0, "magnetic_order": "none"}, "notes_on_the_results": {"notes": ["The conductivity would be 42% higher without four-phonon scattering, and 1% higher in the relaxation-time approximation.", "Our own correction for the longest sound waves, which phono3py's mesh samples poorly, gives 9% of the conductivity.", "The grains' walls are taken to scatter every phonon. The conductivity in grains includes 0.17 W/(m K) of tunnelling, which was calculated again with the walls' scattering added to the modes' widths. The values by axis within one grain include tunnelling.", "Tunnelling isn't calculated again for the mean values without four-phonon scattering and with one isotope of each element, but is held at 0.17 W/(m K).", "By the fitted force constants, the lowest optical mode at Γ is 79 cm⁻¹, with 69% of its kinetic energy on K (61% on K1) and 22% on Cu; and the lowest mode of the waves that double the cell, at q = (0, 0, 3/2), is 41 cm⁻¹, moving the atoms mostly perpendicular to c, with 66% of its kinetic energy on Cu, 18% on P and 16% on K (16% on K2). A mode can be low because its atoms are heavy, so these shares needn't show which atom is held most loosely.", "A separate calculation of its harmonic spectrum, by frozen waves, found no imaginary mode at its own wavevectors."]}, "run_times": {"this_property": ["Drawing of randomly displaced supercells: 1 s on 4 vCPUs (AMD EPYC).", "r²SCAN single point, 68 runs: from 6 s (40 atoms, 2×2×2 k-mesh) to 32 s (40 atoms, 3×3×3 k-mesh) on 16 vCPUs (AMD EPYC), summing to 13 min.", "r²SCAN single point, 44 runs: from 14 s (24 atoms, 9 k-points) to 30 s (24 atoms, 18 k-points) on 4 vCPUs (AMD EPYC), summing to 17 min.", "r²SCAN DFPT permittivity and Born charges with their ground state (8 atoms, 108 k-points, further k-points of its own for the field's response): 20 s on 16 vCPUs (AMD EPYC).", "phono3py and FourPhonon, phonon Boltzmann transport with three-phonon scattering and randomly sampled four-phonon processes, after a fit of force constants to given forces (8 atoms, 1,521 three-phonon q-points): 2.5 min on 16 vCPUs (Intel Xeon).", "Together these used 5.3 vCPU-hours."]}}